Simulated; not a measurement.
{"formula": "NbHTe2", "space_group": "R3m", "property": "relaxed structure and formation energy", "method": {"name": "r²SCAN+rVV10", "program": "dft", "known_error": "On layered crystals in our tests, it missed measured formation enthalpies by 0.08 eV per atom and volumes by 1.9% on average. Its competing phases and elements may have used any of our builds. Put on one zero, their energies agreed within 0.13 meV per atom in nine of ten, but about one magnetic run in fifty ended in another state."}, "notes": ["A learned potential took the relaxation's first steps, and DFT finished it. No distortion of lower symmetry was looked for, except any that an order of spins or orbitals brings, so the crystal may be unstable against one.", "The values with spin–orbit coupling rest on a further run, with no atom moved. All the others leave it out.", "The hull is built from a list of measured and predicted phases of these elements, in the same method. Most of those were relaxed by a learned potential and then loosely by DFT, which in a few left the potential's cell as it was.", "In our tests the cohesive energies of 22 transition metals missed by 0.4 eV per atom on average, and a compound carries its elements' errors in proportion.", "The formation energy leaves out zero-point energy, which matters with so much hydrogen.", "A label such as Te1 counts that element's sites, in the structure's order.", "The formation energy is relative to bcc Nb, H₂ molecules and trigonal Te.", "Our list of phases has no other structure of this formula, so none was compared.", "Without spin–orbit coupling, a narrow gap in r²SCAN+rVV10 of a compound of Sb, Te, Hg or Tl can be too wide as well as too narrow."], "structure": {"cell": {"a": 3.592, "c": 22.12}, "sites": [["Nb", "3a", 0, 0, 0], ["H", "3a", 0, 0, 0.333], ["Te", "3a", 0, 0, 0.5791], ["Te", "3a", 0, 0, 0.754]], "relaxed_in": "r²SCAN+rVV10", "before_relaxation": {"source": "a calculated one from the Alexandria database", "space_group": "R3m", "cell": {"a": 3.604, "c": 22.952}, "sites": [["Nb", "3a", 0, 0, 0], ["H", "3a", 0, 0, 0.3331], ["Te", "3a", 0, 0, 0.5817], ["Te", "3a", 0, 0, 0.7516]]}}, "values": {"formation_energy_eV_per_atom": -0.556, "energy_above_hull_meV_per_atom": 0, "cohesive_energy_eV_per_atom": 4.09, "band_gap_eV": 1.17, "gap_is_direct": false, "least_direct_gap_eV": 1.67, "density_g_per_cm3": 7.04, "volume_Å3_per_atom": 20.6, "magnetic_order": "none", "formation_energy_with_spin_orbit_eV_per_atom": -0.551, "band_gap_with_spin_orbit_eV": 1.13, "least_direct_gap_with_spin_orbit_eV": 1.52, "dimensions_of_bonding": 2, "is_polar": true, "nearest_neighbours_Å": {"Nb–H": 2.07, "H–Te": 2.83, "Nb–Te": 2.83}, "neighbours": {"Nb": "3 H at 2.07 Å and 6 Te (3 at 2.83 and 3 at 2.84 Å)", "H": "3 Nb at 2.07 Å", "Te1": "3 H at 2.83 Å and 3 Nb at 2.84 Å", "Te2": "3 Nb at 2.83 Å"}, "shortest_distances_of_other_pairs_Å": {"Nb–Nb": 3.59}, "lowest_mixture_of_other_formulas": [{"formula": "NbTe2", "space_group": "C2/m", "share_of_atoms": 0.75, "formation_energy_eV_per_atom": -0.547, "structure_is_from": "the Materials Project"}, {"formula": "H2", "space_group": "I4/mmm", "share_of_atoms": 0.25, "formation_energy_eV_per_atom": -0.004, "structure_is_from": "the Materials Project"}], "energy_above_that_mixture_meV_per_atom": -145}, "notes_on_the_results": {"notes": ["Through its 3 H and 6 Te, Nb shares faces with 6 Nb.", "The strongest bonds, judged by their lengths, form layers, and the shortest contact between those is Te–Te at 4.07 Å.", "No moments survive from a start with parallel spins.", "The band gap is indirect, from the zone-boundary point k = (0.5, 0, 0.5) to a point near k = (0.19, 0.19, 0). The least direct gap lies at a point near k = (0.19, 0.19, 0). Here k is in the reciprocal axes of the conventional cell."]}, "run_times": {"relaxation_and_ground_state": ["The learned potential PET-MAD, first guess at the structure, which DFT may not use (4 atoms): 9 s on 4 vCPUs (Intel Xeon).", "r²SCAN+rVV10 single point, 2 runs (4 atoms, 100 k-points): 5 s and 7 s (spin-polarised) on 4 vCPUs (Intel Xeon Platinum 8488C).", "r²SCAN+rVV10 relaxation, 2 runs (4 atoms): 5 s (100 k-points, 6 steps) and 43 s (512 k-points, 5 steps) on 4 vCPUs.", "r²SCAN+rVV10 single point with band energies, 3 runs (4 atoms, 100 k-points): from 3 s (bands at 19 k-points) to 15 s (bands at 88 k-points) on 4 vCPUs, summing to 23 s.", "r²SCAN+rVV10+SOC single point with band energies (4 atoms, 100 k-points, bands at 12 k-points): 6 s on 4 vCPUs (AMD EPYC 9R45).", "Together these used 6.5 vCPU-minutes."]}}